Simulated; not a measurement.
{"formula": "Y2Ni2Sn", "space_group": "Immm", "property": "surface energy and work function", "of": {"face": "(0 0 1)", "termination": "Y, with Ni2Sn at 1.69 Å beneath it as cut"}, "method": {"name": "r²SCAN on a slab", "program": "dft", "known_error": "In our r²SCAN tests, work functions were 0.2 eV too low on average and up to 0.7 (37 faces of 16 crystals), and five elements' mean surface energies within 21% of measurement; compounds' are untested."}, "notes": ["The slab has no spin, so any moment that Ni would take up at the face is left out.", "The surface stress is rough: in our test on one face of a metal, it went from 0.8 to 1.9 N/m with the mesh and the thickness.", "The cut breaks 16.8 Y–Ni (2.95 Å), 16.8 Y–Sn (3.26 Å) and 16.8 Y–Y (3.60 Å) bonds per nm², for the two new faces together.", "The slab is bare and stoichiometric. A learned potential (PET-OMat) chose its cut and starting positions, from which r²SCAN relaxed it. A reconstruction may have been missed, and no other thickness was tried.", "The values leave out spin–orbit coupling."], "values": {"surface_energy_J_per_m2": 1.25, "work_function_eV": 2.33, "tensile_surface_stress_averaged_over_directions_N_per_m": 2.1, "outer_atoms_move_out_from_slab_middle_A": {"Y": -0.18}}, "structure": {"cell": {"a": 4.267, "b": 5.592, "c": 8.314}, "sites": [["Y", "4i", 0, 0, 0.2972], ["Ni", "4g", 0, 0.2881, 0], ["Sn", "2b", 0, 0.5, 0.5]], "relaxed_in": "r²SCAN", "starting_structure": "a calculated one from the Materials Project", "slab": {"atoms": 20, "thickness_A": 16.6, "surface_cell": {"a": 4.27, "b": 5.59, "gamma": 90.0}}}, "ground_state": {"method": "r²SCAN", "program": "dft", "energy_above_hull_meV_per_atom": 19, "magnetic_order": "none"}, "run_times": {"this_property": ["The learned potential PET-OMat, first guess at the structure, which DFT may not use (5 atoms): 9 s on 4 vCPUs (AMD EPYC).", "The learned potential PET-OMat, screening and relaxations of candidate slabs, 4 runs (at most 112 atoms): from 27 s (1 face) to 1.9 min (12 faces) on 16 vCPUs, summing to 3.5 min.", "r²SCAN relaxation in a fixed cell, 6 runs (cell with vacuum): from 26 s (15 atoms, 81 k-points, 5 steps) to 1.9 min (40 atoms, 28 k-points, 5 steps) on 16 vCPUs (AMD EPYC), summing to 6.0 min.", "r²SCAN single point, 8 runs: from 20 s (15 atoms, 169 k-points, cell with vacuum) to 2.4 min (40 atoms, 60 k-points, cell with vacuum) on 16 vCPUs (AMD EPYC), summing to 7.5 min.", "r²SCAN single point, 3 runs (5 atoms): from 44 s (1,800 k-points) to 93 s (2,366 k-points) on 4 vCPUs (AMD EPYC), summing to 3.7 min.", "Together these used 4.8 vCPU-hours.", "These runs were for 6 cuts of its faces together."]}}